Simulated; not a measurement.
{"material": "amorphous SiO₂/largely crystalline HfO₂ with an oxide layer of 75% La and 25% Dy", "family": "dipole layers between amorphous silica and largely crystalline hafnia", "design": {"dopant": "La", "codopant": "Dy", "share": 25}, "added_cations_1e14_per_cm2": {"Dy": 1.81, "La": 5.44}, "method": "Learned potentials made this structure. NEP89 quenched the two films, and PET-MAD relaxed them, and then, with every mass set to 25 u, melted the middle of the stack at 5000 K, held it at 3200 K for 4.5 ps, cooled it to 1400 K in 9 ps and then to 100 K, and relaxed it. r²SCAN in our DFT code at 500 eV (PAW, Γ point, dipole correction) then relaxed it for up to 12 steps, towards 0.12 eV/Å. Atoms tagged 0 stayed where the potentials put them, and those tagged 2 moved as one body. The undoped stacks' and crystalline oxides' values were calculated beforehand in our DFT code, with the same PAW files. A threshold shift is the vacuum step of a blank, which is the same stack with a layer of HfO₂, less this stack's. The learned potential is poor for open 4f shells, so it melted Y in place of Dy, and only the DFT relaxation tells the two apart. There Dy is trivalent, with its 4f electrons held in the core, so their levels are left out of the gap.", "check_against_measurements": "This method missed its check: for six elements, differences between mean shifts were 0.32 V off, where 0.25 was allowed and predicting no change gives 0.44. That supports a large change's direction, and not its size. The other quantities are unchecked. Measured with Dy alone, in other stacks: about −0.25 V from a 1 nm cap, of which an unknown share reached the interface (Van Elshocht et al., Journal of Vacuum Science and Technology B 27, 209, 2009).", "limits": "There is no silicon channel, gate metal or fixed charge, and the layer was put at the interface by hand. The potentials have no explicit long-range electrostatics. PET-MAD's energies favour large dipoles more than r²SCAN's do, so it probably exaggerates differences between layers. The slab's free faces can set its gap. The melt's height is fixed by an assumed volume for each oxide, which the added thickness mostly repeats.", "note": "This is one small glass. Its step scatters from glass to glass by 0.6 to 1.2 V, depending on the layer, so only the mean of many is a prediction. A state's shares are as our DFT code divides it among the atoms, and another division would give other shares.", "caution": "Some of these results are doubtful; see the notes after them.", "zero_of_the_shifts": "The blank only adds HfO₂ to HfO₂, which should shift nothing, yet its vacuum step lies 0.26 ± 0.05 V from that of the stack with no layer, for an unknown cause. So the zero of these shifts is unsure by about that much, and those from the blank were mostly more negative than the measured ones.", "threshold_shift_of_all_cells_V": {"mean": -0.62, "standard_error": 0.06, "cells": 127, "mean_from_the_stack_with_no_layer": -0.359}, "r2SCAN": {"vacuum_step_hafnia_less_silica_eV": -1.276, "slab_gap_eV": 3.65, "highest_filled_state_shares": {"Si": 0.0, "O": 0.91, "Hf": 0.02, "La": 0.06, "Dy": 0.01}, "lowest_empty_state_shares": {"Si": 0.0, "O": 0.39, "Hf": 0.61, "La": 0.0, "Dy": 0.0}, "threshold_shift_V": -0.641, "largest_force_left_eV_per_angstrom": 0.09, "dopants": {"Dy": {"effective_coordination_number": 5.93, "oxygen_bond_angstrom": 2.33, "share_of_its_oxygens_on_Si": 0.67, "share_of_its_oxygens_on_Hf": 0.17}, "La": {"effective_coordination_number": 4.91, "oxygen_bond_angstrom": 2.419, "share_of_its_oxygens_on_Si": 0.57, "share_of_its_oxygens_on_Hf": 0.3}}, "Si_O_Si_bridges": 39, "oxygens_on_one_Si": 17, "O_O_bonds": 0}, "structure_from_the_learned_potentials": {"cell_angstrom": [10.5, 10.5, 29.0], "elements": "Si Si O O Si O Si O O O O O Si O O O Si O O O O Si O O Si O O O O O Si O O O O O O Si O O Si O O O Si O O O O O O Si O Si O O O Si O Si Si O Si Si Si Si Si O Si O Si O O O O Hf O Hf O O Hf O O Hf Hf Hf O Hf Hf O Hf O O O O O O O O Hf Hf O O O Hf Hf O Hf O O O O O Hf O O Hf Hf O O O Hf O O O O O Hf O O O Hf Hf O O O O Hf Hf Hf O O O O O La O O O La O La O O La Dy O Dy La O O La O O", "tags": "11101100101010010100111100111001100011101110011100100000011110100000011022212222111112112111122221212221221222112112221111211121112221221121212111111111111111111111", "positions_angstrom": [[8.941, 8.581, 11.187], [2.264, 5.418, 12.883], [9.396, 7.607, 9.945], [8.092, 8.083, 7.644], [0.223, 2.965, 8.912], [7.002, 6.798, 13.398], [3.524, 4.917, 7.669], [3.116, 3.634, 6.725], [1.31, 10.347, 9.631], [4.098, 6.416, 5.177], [1.839, 3.976, 12.167], [0.769, 2.7, 5.748], [0.275, 0.385, 10.744], [2.774, 8.664, 6.147], [2.64, 6.227, 7.31], [7.942, 3.498, 9.903], [5.498, 5.743, 5.809], [0.878, 5.614, 13.763], [1.29, 6.825, 5.221], [4.812, 10.078, 5.741], [3.358, 9.204, 10.695], [3.405, 8.202, 12.052], [2.508, 6.809, 11.983], [3.231, 1.437, 10.255], [6.309, 0.128, 5.935], [5.06, 5.32, 7.316], [6.07, 9.369, 13.632], [3.898, 7.208, 16.324], [3.487, 4.214, 9.175], [6.863, 2.955, 7.379], [2.055, 2.389, 6.704], [5.184, 2.203, 8.988], [9.713, 8.396, 12.572], [10.346, 6.828, 7.562], [1.585, 2.335, 8.262], [8.13, 5.674, 8.657], [9.388, 10.08, 10.691], [8.399, 2.094, 10.558], [7.488, 1.147, 9.645], [6.619, 6.899, 5.753], [1.146, 2.344, 15.707], [10.103, 1.83, 9.986], [4.642, 3.269, 11.439], [3.594, 10.123, 8.176], [2.75, 7.057, 5.916], [3.055, 9.121, 13.312], [4.945, 7.633, 12.045], [7.339, 8.548, 11.419], [6.418, 1.572, 5.176], [9.166, 7.465, 5.322], [8.626, 2.187, 12.099], [3.431, 10.082, 6.57], [10.021, 4.987, 5.811], [7.791, 7.989, 6.036], [2.642, 0.963, 6.206], [6.151, 4.342, 5.202], [6.517, 0.387, 7.52], [6.083, 0.296, 14.406], [8.871, 5.249, 11.534], [2.949, 10.381, 9.668], [4.135, 2.893, 9.972], [9.66, 3.036, 7.731], [8.828, 4.853, 9.986], [9.029, 7.041, 8.483], [10.364, 6.546, 5.952], [6.956, 3.012, 5.745], [6.589, 1.735, 8.406], [8.534, 3.008, 5.349], [9.867, 3.431, 6.156], [10.449, 4.372, 9.67], [6.368, 8.096, 12.671], [7.341, 9.453, 5.483], [5.924, 7.466, 23.818], [8.316, 9.215, 21.81], [3.116, 0.465, 23.765], [5.093, 7.51, 17.964], [5.594, 2.216, 22.007], [9.733, 0.462, 22.296], [5.923, 0.466, 23.818], [3.066, 9.217, 21.808], [0.274, 7.421, 18.626], [4.905, 1.231, 13.914], [4.116, 3.957, 20.27], [3.021, 2.258, 19.693], [0.215, 4.201, 18.36], [7.067, 9.215, 23.395], [6.872, 7.235, 19.611], [8.187, 2.377, 19.63], [4.482, 7.466, 22.291], [9.384, 5.77, 18.16], [2.725, 9.309, 19.637], [1.733, 3.817, 19.553], [9.452, 7.438, 20.218], [5.594, 5.715, 22.006], [3.066, 2.217, 21.809], [0.674, 0.462, 23.821], [3.066, 5.719, 21.809], [2.558, 2.626, 14.99], [8.364, 3.967, 23.77], [8.041, 5.641, 19.744], [1.819, 5.713, 23.396], [5.923, 3.967, 23.82], [0.344, 9.214, 22.008], [7.552, 0.986, 14.378], [7.068, 5.715, 23.396], [1.819, 2.213, 23.396], [0.554, 8.766, 15.086], [7.068, 2.215, 23.396], [0.674, 3.964, 23.824], [3.114, 3.965, 23.764], [7.04, 4.016, 19.53], [4.149, 7.547, 20.011], [8.315, 2.217, 21.812], [7.633, 9.284, 16.617], [1.235, 9.107, 18.04], [3.115, 7.466, 23.767], [9.731, 7.463, 22.296], [4.482, 3.967, 22.292], [4.317, 0.505, 20.071], [6.737, 7.538, 16.87], [6.908, 1.732, 18.21], [3.033, 5.682, 19.677], [0.343, 5.714, 22.009], [9.169, 8.855, 18.103], [1.224, 1.014, 16.647], [9.534, 4.015, 20.181], [0.343, 2.214, 22.011], [5.232, 0.634, 18.09], [9.644, 2.396, 18.189], [1.655, 0.646, 19.537], [0.675, 7.463, 23.821], [1.82, 9.212, 23.395], [9.731, 3.963, 22.297], [3.651, 5.153, 13.736], [8.364, 7.466, 23.771], [8.365, 0.464, 23.769], [3.959, 9.372, 17.986], [7.993, 8.942, 19.783], [4.483, 0.467, 22.293], [10.424, 0.296, 18.055], [5.594, 9.216, 22.005], [9.133, 0.374, 19.933], [8.315, 5.718, 21.811], [5.876, 3.942, 15.29], [1.521, 5.892, 18.13], [6.178, 4.616, 13.189], [8.554, 4.38, 14.329], [0.831, 3.709, 16.539], [9.07, 0.376, 16.541], [9.4, 6.824, 14.286], [4.411, 5.617, 18.246], [3.793, 4.663, 16.054], [10.429, 2.122, 14.613], [8.385, 8.779, 14.935], [2.68, 9.014, 15.62], [9.808, 10.298, 14.213], [5.891, 10.452, 16.082], [10.115, 3.736, 12.921], [3.053, 1.904, 12.824], [3.93, 2.133, 17.92], [1.651, 7.56, 20.043], [7.98, 2.702, 15.869], [6.569, 9.616, 18.598], [0.807, 0.773, 12.186]]}, "structure_after_r2SCAN": {"cell_angstrom": [10.5, 10.5, 29.0], "elements": "Si Si O O Si O Si O O O O O Si O O O Si O O O O Si O O Si O O O O O Si O O O O O O Si O O Si O O O Si O O O O O O Si O Si O O O Si O Si Si O Si Si Si Si Si O Si O Si O O O O Hf O Hf O O Hf O O Hf Hf Hf O Hf Hf O Hf O O O O O O O O Hf Hf O O O Hf Hf O Hf O O O O O Hf O O Hf Hf O O O Hf O O O O O Hf O O O Hf Hf O O O O Hf Hf Hf O O O O O La O O O La O La O O La Dy O Dy La O O La O O", "tags": "11101100101010010100111100111001100011101110011100100000011110100000011022212222111112112111122221212221221222112112221111211121112221221121212111111111111111111111", "positions_angstrom": [[8.9, 8.619, 11.112], [2.202, 5.437, 12.781], [9.411, 7.61, 9.931], [8.092, 8.083, 7.644], [0.226, 2.975, 8.907], [6.956, 6.872, 13.289], [3.524, 4.917, 7.669], [3.116, 3.634, 6.725], [1.29, 10.348, 9.551], [4.098, 6.416, 5.177], [1.761, 4.005, 12.071], [0.769, 2.7, 5.748], [0.262, 0.368, 10.677], [2.774, 8.664, 6.147], [2.64, 6.227, 7.31], [7.948, 3.48, 9.891], [5.498, 5.743, 5.809], [0.835, 5.663, 13.678], [1.29, 6.825, 5.221], [4.812, 10.078, 5.741], [3.322, 9.223, 10.665], [3.364, 8.175, 11.968], [2.463, 6.795, 11.848], [3.208, 1.454, 10.204], [6.309, 0.128, 5.935], [5.06, 5.32, 7.316], [5.971, 9.444, 13.431], [3.79, 7.254, 16.188], [3.473, 4.226, 9.166], [6.863, 2.955, 7.379], [2.055, 2.389, 6.704], [5.171, 2.204, 8.956], [9.65, 8.486, 12.508], [10.346, 6.828, 7.562], [1.585, 2.335, 8.262], [8.13, 5.674, 8.657], [9.358, 10.099, 10.582], [8.41, 2.076, 10.543], [7.468, 1.145, 9.65], [6.619, 6.899, 5.753], [1.078, 2.368, 15.58], [10.109, 1.832, 9.963], [4.627, 3.298, 11.393], [3.594, 10.123, 8.176], [2.75, 7.057, 5.916], [3.011, 9.048, 13.257], [4.904, 7.604, 11.922], [7.292, 8.578, 11.284], [6.418, 1.572, 5.176], [9.166, 7.465, 5.322], [8.667, 2.161, 12.077], [3.431, 10.082, 6.57], [10.021, 4.987, 5.811], [7.791, 7.989, 6.036], [2.642, 0.963, 6.206], [6.151, 4.342, 5.202], [6.517, 0.387, 7.52], [6.006, 0.356, 14.226], [8.813, 5.273, 11.504], [2.925, 10.394, 9.639], [4.127, 2.9, 9.935], [9.66, 3.036, 7.731], [8.814, 4.846, 9.968], [9.029, 7.041, 8.483], [10.364, 6.546, 5.952], [6.956, 3.012, 5.745], [6.589, 1.735, 8.406], [8.534, 3.008, 5.349], [9.867, 3.431, 6.156], [10.437, 4.375, 9.671], [6.311, 8.144, 12.532], [7.341, 9.453, 5.483], [5.75, 7.55, 23.629], [8.142, 9.298, 21.622], [2.943, 0.549, 23.576], [4.97, 7.587, 17.808], [5.421, 2.299, 21.818], [9.559, 0.546, 22.107], [5.75, 0.55, 23.629], [2.893, 9.3, 21.62], [0.141, 7.496, 18.464], [4.864, 1.329, 13.738], [3.976, 4.029, 20.087], [2.889, 2.336, 19.504], [0.092, 4.278, 18.192], [6.894, 9.298, 23.206], [6.727, 7.305, 19.438], [8.054, 2.452, 19.439], [4.308, 7.549, 22.102], [9.26, 5.849, 17.961], [2.583, 9.388, 19.456], [1.596, 3.89, 19.388], [9.299, 7.508, 20.037], [5.421, 5.798, 21.817], [2.892, 2.3, 21.62], [0.501, 0.546, 23.632], [2.892, 5.802, 21.62], [2.503, 2.629, 14.888], [8.191, 4.05, 23.581], [7.908, 5.721, 19.536], [1.646, 5.796, 23.207], [5.75, 4.05, 23.631], [0.171, 9.298, 21.819], [7.488, 1.007, 14.223], [6.895, 5.798, 23.208], [1.646, 2.297, 23.207], [0.379, 8.765, 15.041], [6.895, 2.298, 23.208], [0.5, 4.047, 23.635], [2.941, 4.049, 23.575], [6.926, 4.1, 19.268], [3.999, 7.642, 19.836], [8.142, 2.3, 21.623], [7.507, 9.355, 16.454], [1.103, 9.182, 17.906], [2.942, 7.55, 23.578], [9.558, 7.547, 22.108], [4.309, 4.05, 22.103], [4.172, 0.594, 19.88], [6.621, 7.611, 16.725], [6.77, 1.774, 18.052], [2.893, 5.752, 19.494], [0.17, 5.797, 21.82], [9.032, 8.93, 17.939], [1.122, 1.02, 16.49], [9.391, 4.101, 19.996], [0.17, 2.297, 21.822], [5.084, 0.708, 17.882], [9.501, 2.478, 17.998], [1.516, 0.739, 19.363], [0.502, 7.547, 23.632], [1.647, 9.296, 23.206], [9.558, 4.047, 22.108], [3.586, 5.161, 13.634], [8.191, 7.549, 23.582], [8.191, 0.548, 23.58], [3.821, 9.451, 17.803], [7.839, 9.014, 19.599], [4.31, 0.55, 22.104], [10.291, 0.359, 17.889], [5.42, 9.3, 21.816], [8.987, 0.456, 19.762], [8.142, 5.801, 21.622], [5.798, 3.97, 15.18], [1.392, 5.965, 17.969], [6.082, 4.717, 13.081], [8.496, 4.45, 14.253], [0.801, 3.725, 16.431], [8.959, 0.438, 16.377], [9.332, 6.892, 14.198], [4.306, 5.687, 18.112], [3.737, 4.625, 15.97], [10.372, 2.173, 14.482], [8.24, 8.856, 14.778], [2.533, 9.03, 15.512], [9.698, 10.361, 14.094], [5.774, 10.524, 15.899], [10.055, 3.8, 12.856], [2.98, 1.953, 12.725], [3.804, 2.236, 17.724], [1.502, 7.634, 19.883], [7.875, 2.758, 15.732], [6.409, 9.692, 18.434], [0.808, 0.694, 12.125]]}, "notes_on_the_results": {"known_limit": "Where our DFT code holds a lanthanide's 4f shell in the core, it uses pslibrary's PAW files with an added f projector. That projector was set by agreement with VASP, so a repeat in VASP isn't wholly independent. "}, "run_times": ["melt and quench of 2 cells with the learned potential PET-MAD, 64 runs (164 atoms): 2,838 to 6,521 s each on 4 vCPUs (AMD EPYC, Intel Xeon).", "r²SCAN relaxation in our DFT code, 127 runs (164 atoms): 148 to 838 s each on 16 vCPUs (AMD EPYC, Intel Xeon).", "HSE06 single point in our DFT code, 4 runs (164 atoms): 502 to 893 s each on 16 vCPUs (AMD EPYC, Intel Xeon)."]}